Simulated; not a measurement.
{"property": "hyperfine couplings of a paramagnetic defect, as ESR and ENDOR would see them", "host": "diamond", "formula": "C", "defect": "Hg on a site of C", "symbol": "Hg_C", "charge": -1, "spin_S": "1/2", "method": "Every coupling is calculated by DFT, and not measured, in the plane-wave PAW program VASP 6.6.1 (a patched build), with the tensors as in Szász, Hornos, Marsman and Gali (Phys. Rev. B 88, 075202). Each is under its method's name: the screened hybrid HSE06; DD-PBE0, an unscreened hybrid with a share of 1/ε∞ = 0.173 of exact exchange (with ε∞ from r²SCAN in our DFT code); the meta-GGA r²SCAN; or the GGA PBEsol. With less exact exchange a trapped carrier tends to spread further. The cell has 216 sites, on r²SCAN's lattice from our DFT code, with the Γ point alone, a cutoff of 400 eV and the PAW files C and Hg. The starting structure and the spin came from an earlier search over sites, shapes and spins, in r²SCAN and HSE06 in our DFT code. HSE06 relaxed it at that spin, aiming at forces under 0.05 eV/Å. Each method was then made self-consistent at that one structure and spin, from HSE06's orbitals. The contact term includes VASP's perturbative term for the core's polarisation at C, which VASP finds with a GGA's potential in every method. It leaves out the frozen core's polarisation at Hg. The calculation is scalar-relativistic, with no spin–orbit coupling, and so has no g shift and no orbital term. It has no vibrations either. Nuclear spins, moments and abundances are from EasySpin's table, after Stone (IAEA INDC(NDS)-0658 and 0650).", "lab_check": "For nuclei other than transition-metal guests' own, the method passed its check against 73 measured couplings of 45 centres: HSE06's median error in a coupling's size was 7%, with 65 within 30%. DD-PBE0's was 7%, r²SCAN's 10% and PBEsol's 19%. HSE06's median error in 16 measured quadrupole couplings' sizes was 8%, and 58 of 71 centres had the point group of their source's model. Signs weren't checked, and many of the measured values were read from abstracts or from others' tables. Another 8 measured centres have no finished calculation.", "known_error": "In tests in HSE06 on a few centres, the largest coupling of the atom with the most spin changed by up to 7% in a cell twice as large (5 centres, in SiC, AlN, Si₃N₄ and HfO₂), by up to 3% with a higher cutoff and finer grids (9 centres), and by under 1% when relaxed further (10). In the first two of those tests, weaker couplings changed by up to 11% and 6%. All of those were at the Γ point. For five more centres in smaller cells of InGaZnO₄, In₂O₃ and ZnO, three of them at a mean-value point, the higher cutoff and finer grids changed none by over 4%. In narrower gaps the spin reaches further, and the errors are larger: for Se⁺ in Si, in PBEsol, 512 sites on a mesh changed the nearest Si's coupling by about 20%, and a weaker one by over a factor of two. Each PAW file was tested on a few small radicals or free ions, against all-electron X2C in PySCF in the same functional, with the coupling's operator by our own code. Each isotope below has VASP's error in a for the worst test with s-like spin, and for the worst with pure p or d spin, whose a comes from polarisation alone, where there was such a test. Those errors are percentages of the all-electron HSE06 value, and a positive one lies on the side away from zero. With p or d spin, much of r²SCAN's and PBEsol's difference from HSE06 in a is this error in the core's treatment, so b and the atoms' spins compare the functionals more fairly. The field gradients weren't tested in that way. Quadrupole couplings of B, Zn, Ga, Ge and In may be somewhat off. Searching 47 defects again, with three times the random moves, found a state that was over 0.1 eV lower at 5 of their 154 stable charges (3%), all in oxides.", "definitions": "Couplings are for H = S·A·I, with the state's whole spin S, and include the sign of the isotope's magnetic moment. The isotropic part a is the contact term. The axial part b is half of the dipolar principal value of largest size, so an axial tensor has a + 2b along its axis and a − b across it. At g = 2, 28.0 MHz splits a line by 1 mT. Vzz is the electric field gradient's principal value of largest size, and η is |Vxx − Vyy|/|Vzz|. In the methods other than HSE06, b and Vzz are from the principal values whose axes lie nearest to HSE06's. An atom's spin is the net spin, in electrons, of all the space that is nearer to it than to any other atom, so a vacancy's is shared among its neighbours. The parts by angular momentum are those within its PAW sphere, which misses much of a diffuse orbital and can take in some of a neighbour's. Places are in Å from the defect's middle. They and the axes are in the Cartesian frame of the primitive cell below. A small v is a vacancy.", "notes": ["In PBEsol the spin has clearly less symmetry than the point group given, so the values there are means over unlike nuclei or directions.", "The a of Hg is rough here, as it leaves out the core's polarisation. VASP's term for that is 15% of it in HSE06, 18% of it in DD-PBE0, 14% of it in r²SCAN and 145% of it in PBEsol."], "structure_in_HSE06": {"in_words": "One Hg lies on a 4-fold site of C, with 4 C at 1.92 to 1.96 Å.", "atoms_as_element_x_y_z_spin": ["Hg 0.00 0.00 0.00 0.16", "C 1.08 -1.17 -1.08 0.05", "C 1.07 1.07 1.18 0.05", "C -1.18 1.07 -1.07 0.05", "C -1.14 -1.12 1.14 0.42"]}, "spin_on_all_atoms_by_element": {"HSE06": {"C": 0.84, "Hg": 0.16}, "DD-PBE0": {"C": 0.84, "Hg": 0.16}, "r²SCAN": {"C": 0.85, "Hg": 0.15}, "PBEsol": {"C": 0.84, "Hg": 0.16}}, "isotopes": {"¹⁹⁹Hg": {"I": "1/2", "γ/2π_MHz/T": 7.712, "natural_abundance_percent": 16.87, "tests_on_radicals": {"with s-like spin": {"all_electron_a_in_HSE06_MHz": 6331, "VASP's_error_percent": {"HSE06": 7, "r²SCAN": 8, "PBEsol": 13}}, "VASP's_error_in_b_in_HSE06_percent": 9}}, "¹³C": {"I": "1/2", "γ/2π_MHz/T": 10.708, "natural_abundance_percent": 1.07, "tests_on_radicals": {"with s-like spin": {"all_electron_a_in_HSE06_MHz": 288, "VASP's_error_percent": {"HSE06": 1, "r²SCAN": 9, "PBEsol": 5}}, "with pure p spin": {"all_electron_a_in_HSE06_MHz": 83.2, "VASP's_error_percent": {"HSE06": 5, "r²SCAN": 40, "PBEsol": 19}}, "VASP's_error_in_b_in_HSE06_percent": 3}}}, "about_the_shells": "No symmetry was imposed on the runs. The approximate point group has those of the crystal's operations that keep the nearby atoms within 0.07 Å (0.2 Å in a flexible network, if its bonds match), and the main spins and their couplings within 15%, in HSE06 or on a mesh if one was run. Spins and tensors are averaged over it, since the supercell and its k-point often have less symmetry than the defect. Where they split like nuclei by more than that, the group found is too low. A shell is the nuclei of one element that lie about as far from the defect's middle and whose principal values match within about 5% of the largest, by symmetry or by chance. Its values are their mean, and its place, neighbours and axis are those of one of them. Only the defect's own atoms, those with the most spin and the most strongly coupled are given, and none that lies nearly as close to the defect's image in the next cell. The values are for one frozen structure, whose spin can be gathered on fewer atoms than ESR finds. A real centre that hops or tunnels between like distortions shows their average, and one on another of the host's sites may differ.", "approximate_point_group": "C3v", "shells": [{"nucleus": "¹⁹⁹Hg", "count": 1, "role": "the defect's own", "place_Å": "0.00 0.00 0.00", "from_the_nearest_atom_with_the_most_spin_Å": 1.96, "neighbours": "4 C at 1.92 to 1.96 Å", "spin_on_each_atom": {"HSE06": 0.156, "DD-PBE0": 0.157, "r²SCAN": 0.15, "PBEsol": 0.157}, "spin_in_its_sphere_in_HSE06": {"s": -0.007, "p": 0.128, "d": 0.088}, "isotropic_a_MHz": {"HSE06": -749, "DD-PBE0": -594, "r²SCAN": -751, "PBEsol": -81.7}, "axial_b_MHz": {"HSE06": 349, "DD-PBE0": 344, "r²SCAN": 333, "PBEsol": 318}, "principal_values_in_HSE06_MHz": [-1098, -1098, -50.8], "axis_of_b_in_HSE06": "0.58 0.58 -0.58"}, {"nucleus": "¹³C", "count": 1, "role": "the one with the most spin in HSE06", "place_Å": "-1.14 -1.12 1.14", "neighbours": "3 C at 1.49 Å and 1 Hg at 1.96 Å", "spin_on_each_atom": {"HSE06": 0.421, "DD-PBE0": 0.407, "r²SCAN": 0.416, "PBEsol": 0.355}, "spin_in_its_sphere_in_HSE06": {"s": 0.019, "p": 0.285}, "isotropic_a_MHz": {"HSE06": 68.2, "DD-PBE0": 59.6, "r²SCAN": 95.7, "PBEsol": 37.2}, "core's_part_of_a_in_HSE06_MHz": -64.4, "axial_b_MHz": {"HSE06": 52.7, "DD-PBE0": 51.3, "r²SCAN": 54.1, "PBEsol": 44.7}, "principal_values_in_HSE06_MHz": [174, 15.6, 15.6], "axis_of_b_in_HSE06": "-0.58 -0.58 0.58"}, {"nucleus": "¹³C", "count": 3, "place_Å": "-0.92 -2.74 2.74", "from_the_nearest_atom_with_the_most_spin_Å": 2.28, "neighbours": "4 C at 1.52 to 1.55 Å", "spin_on_each_atom": {"HSE06": 0.032, "DD-PBE0": 0.032, "r²SCAN": 0.033, "PBEsol": 0.03}, "spin_in_its_sphere_in_HSE06": {"s": 0.005, "p": 0.019}, "isotropic_a_MHz": {"HSE06": 33.2, "DD-PBE0": 32.3, "r²SCAN": 35.8, "PBEsol": 29.8}, "core's_part_of_a_in_HSE06_MHz": -3.48, "axial_b_MHz": {"HSE06": 3.98, "DD-PBE0": 3.92, "r²SCAN": 4.08, "PBEsol": 3.7}, "principal_values_in_HSE06_MHz": [41.1, 29.3, 29.1], "axis_of_b_in_HSE06": "0.49 0.62 -0.62"}, {"nucleus": "¹³C", "count": 3, "place_Å": "-1.86 -1.85 0.05", "from_the_nearest_atom_with_the_most_spin_Å": 1.49, "neighbours": "4 C at 1.49 to 1.57 Å", "spin_on_each_atom": {"HSE06": -0.003, "DD-PBE0": -0.001, "r²SCAN": -0.005, "PBEsol": 0.004}, "spin_in_its_sphere_in_HSE06": {"s": -0.003, "p": -0.011}, "isotropic_a_MHz": {"HSE06": -19.8, "DD-PBE0": -18.0, "r²SCAN": -19.4, "PBEsol": -12.9}, "core's_part_of_a_in_HSE06_MHz": 1.92, "axial_b_MHz": {"HSE06": -0.78, "DD-PBE0": -0.83, "r²SCAN": -0.74, "PBEsol": -0.97}, "principal_values_in_HSE06_MHz": [-21.4, -19.8, -18.3]}, {"nucleus": "¹³C", "count": 3, "place_Å": "-0.93 2.68 -2.68", "from_the_nearest_atom_with_the_most_spin_Å": 5.39, "neighbours": "4 C at 1.52 to 1.55 Å", "spin_on_each_atom": {"HSE06": 0.011, "DD-PBE0": 0.011, "r²SCAN": 0.012, "PBEsol": 0.012}, "spin_in_its_sphere_in_HSE06": {"s": 0.002, "p": 0.007}, "isotropic_a_MHz": {"HSE06": 12.9, "DD-PBE0": 13.0, "r²SCAN": 14.2, "PBEsol": 13.1}, "core's_part_of_a_in_HSE06_MHz": -1.23, "axial_b_MHz": {"HSE06": 1.49, "DD-PBE0": 1.51, "r²SCAN": 1.59, "PBEsol": 1.56}, "principal_values_in_HSE06_MHz": [15.9, 11.5, 11.3], "axis_of_b_in_HSE06": "-0.44 0.64 -0.64"}, {"nucleus": "¹³C", "count": 3, "place_Å": "-1.18 1.07 -1.07", "from_the_nearest_atom_with_the_most_spin_Å": 3.12, "neighbours": "3 C at 1.48 to 1.51 Å and 1 Hg at 1.92 Å", "spin_on_each_atom": {"HSE06": 0.046, "DD-PBE0": 0.046, "r²SCAN": 0.046, "PBEsol": 0.048}, "spin_in_its_sphere_in_HSE06": {"s": 0.002, "p": 0.03}, "isotropic_a_MHz": {"HSE06": 3.14, "DD-PBE0": 2.5, "r²SCAN": 4.81, "PBEsol": 1.54}, "core's_part_of_a_in_HSE06_MHz": -6.74, "axial_b_MHz": {"HSE06": 6.02, "DD-PBE0": 6.02, "r²SCAN": 6.3, "PBEsol": 5.95}, "principal_values_in_HSE06_MHz": [15.2, -3.29, -2.49], "axis_of_b_in_HSE06": "-0.23 0.69 -0.69"}, {"nucleus": "¹³C", "count": 3, "place_Å": "0.85 2.65 -0.85", "from_the_nearest_atom_with_the_most_spin_Å": 4.7, "neighbours": "4 C at 1.54 to 1.57 Å", "spin_on_each_atom": {"HSE06": 0.006, "DD-PBE0": 0.006, "r²SCAN": 0.007, "PBEsol": 0.006}, "spin_in_its_sphere_in_HSE06": {"s": 0.001, "p": 0.002}, "isotropic_a_MHz": {"HSE06": 7.75, "DD-PBE0": 7.74, "r²SCAN": 8.56, "PBEsol": 7.34}, "core's_part_of_a_in_HSE06_MHz": -0.37, "axial_b_MHz": {"HSE06": 0.63, "DD-PBE0": 0.63, "r²SCAN": 0.65, "PBEsol": 0.6}, "principal_values_in_HSE06_MHz": [9.02, 7.19, 7.05], "axis_of_b_in_HSE06": "-0.05 1.00 0.05"}, {"nucleus": "¹³C", "count": 3, "place_Å": "-3.61 -0.03 3.61", "from_the_nearest_atom_with_the_most_spin_Å": 3.67, "neighbours": "4 C at 1.52 to 1.54 Å", "spin_on_each_atom": {"HSE06": 0.007, "DD-PBE0": 0.007, "r²SCAN": 0.008, "PBEsol": 0.008}, "spin_in_its_sphere_in_HSE06": {"s": 0.001, "p": 0.005}, "isotropic_a_MHz": {"HSE06": 6.49, "DD-PBE0": 6.38, "r²SCAN": 7.41, "PBEsol": 5.98}, "core's_part_of_a_in_HSE06_MHz": -0.9, "axial_b_MHz": {"HSE06": 1.19, "DD-PBE0": 1.18, "r²SCAN": 1.28, "PBEsol": 1.15}, "principal_values_in_HSE06_MHz": [8.87, 5.37, 5.23], "axis_of_b_in_HSE06": "-0.64 0.42 0.64"}], "agreement_between_methods": {"about": "Each is against HSE06. The overlap is 1 − Σ|s − s′|/Σ(|s| + |s′|) over all atoms, and is 1 where their spins are the same. The counts and the mean are over the shells above that have a principal value of 5 MHz or more in HSE06, and the mean is of the changes' sizes, in the principal value whose axis lies nearest to that of HSE06's largest.", "DD-PBE0": {"overlap_of_the_atoms'_spins": 0.98, "shells_with_the_same_sign_of_a": "8 of 8", "same_strongest_shell": true, "mean_change_in_the_largest_principal_value_percent": 5}, "r²SCAN": {"overlap_of_the_atoms'_spins": 0.98, "shells_with_the_same_sign_of_a": "8 of 8", "same_strongest_shell": true, "mean_change_in_the_largest_principal_value_percent": 9}, "PBEsol": {"overlap_of_the_atoms'_spins": 0.93, "shells_with_the_same_sign_of_a": "8 of 8", "same_strongest_shell": true, "mean_change_in_the_largest_principal_value_percent": 20}}, "host_crystal": {"space_group": "Fd-3m", "primitive_cell_Å": ["0.0000 1.7799 -1.7799", "-1.7799 -1.7799 0.0000", "0.0000 1.7799 1.7799"], "supercell_matrix": [[-3, 0, 3], [-3, 0, -3], [-3, -6, -3]], "nearest_image_Å": 10.7}, "run_times": ["a rough start in PBEsol or PBEsol+U, an HSE06 relaxation, and the couplings in HSE06 and then in the three other methods, in VASP (216 atoms): 2,978 s on 16 vCPUs (AMD EPYC)."]}